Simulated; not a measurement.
{"formula": "Hf3Ni2Cu", "space_group": "Cmmm", "property": "optical response and colour of a metal", "method": {"name": "r²SCAN", "program": "dft", "known_error": "In our tests on 21 metals, its reflectance near 633 nm missed the measured one by 4 percentage points in the median, but by 19 to 28 in copper, TiN and AuAl₂, and in an earlier test by 38 in VN."}, "notes": ["The spectrum is that of independent particles, without local fields or spin–orbit coupling. The free electrons' damping isn't calculated, but taken as 0.1 eV. The transitions between bands are smeared by 0.1 eV, and their lifetimes, which would smooth peaks and dips, are left out.", "A reflectance is a flat surface's at normal incidence, and the colour is that of its mirror reflection in daylight. They and ε are means over polarisations. The film is free-standing and has that mean ε, and the sunlight is AM1.5G. The sphere is far smaller than the wavelength, and a value for a range is a mean over photon energy.", "The lowest plasmon is taken as the first energy at which ε₁ rises through zero with an ε₂ under 2, or under 5 if that zero is sharp. The strongest peak of energy loss can lie far higher. Over 8 eV ε₁ often grazes zero, so the plasmon can be many eV wide, and another zero could have counted. Its energy hasn't been tested against measurement."], "structure": {"cell": {"a": 4.493, "b": 13.487, "c": 3.178}, "sites": [["Hf", "2a", 0, 0, 0], ["Hf", "4i", 0, 0.3303, 0], ["Ni", "4j", 0, 0.1618, 0.5], ["Cu", "2c", 0.5, 0, 0.5]], "relaxed_in": "r²SCAN", "starting_structure": "a calculated one from the Alexandria database"}, "values": {"unscreened_plasma_energy_of_free_electrons_eV": 4.85, "least_unscreened_plasma_energy_over_polarisations_eV": 4.52, "polarisation_of_plasmon_and_onset": "along c", "lowest_plasmon_eV": 15.68, "interband_onset_eV": null, "reflectance_percent": {"450 nm": 45, "550 nm": 43, "633 nm": 47, "650 nm": 49}, "permittivity_at_633_nm": {"ε1": -1.6, "ε2": 11}, "interband_ε2": {"0.5 eV": 80, "0.75 eV": 52, "1 eV": 28, "1.25 eV": 18, "1.5 eV": 13, "2 eV": 10, "3 eV": 8.9, "5 eV": 12}, "plasmonic_quality_−ε1/ε2_at_633_nm": 0.15, "colour_CIELAB": {"L*": 72, "a*": 1, "b*": 0, "C*": 1}, "sunlight_absorbed_by_an_opaque_piece_percent": 40, "daylight_through_a_10_nm_film_percent": 36, "width_of_hyperbolic_range_eV": 0.0, "absorption_of_a_small_sphere_in_water_um2_per_um3": {"400 to 700 nm": 21, "700 to 1350 nm": 6.7}, "mean_interband_ε2_from_800_to_2500_nm": 35}, "ground_state": {"method": "r²SCAN", "program": "dft", "energy_above_hull_meV_per_atom": 106, "magnetic_order": "none"}, "notes_on_the_results": {"notes": ["The free electrons' plasma energy is 4.85 eV (4.8 along a, 4.5 along b and 5.3 along c). The plasmon is given for light polarised along c, where the crystal conducts best. That polarisation's ε₁ first rises through zero at 2.00 eV, but with an ε₂ of 10 that is too damped to count as a plasmon. The lowest zero that is sharp, or has little loss, is the plasmon at 15.68 eV.", "Up to 8 eV, the mean ε₂ of the transitions between bands has a local peak of 12 at 4.9 eV. For light polarised along c, the ε₂ of the transitions between bands is already over 1 at 0.3 eV, the lowest energy that is looked at, so no onset is given. A clear window, in which it stays under 1 just above the plasmon, is looked for only where the plasmon lies under 5 eV.", "At 633 nm, depending on the polarisation, it reflects 47% along a, 49% along b and 44% along c, a contrast of 5 points.", "Between 0.5 and 5 eV, a small sphere of it in water absorbs with its most prominent peak at 2.93 eV, where its cross-section for each volume is 28 μm² per μm³ and ε is −0.42 + 9.0i for the polarisation that absorbs most. By 5 eV that cross-section has risen further, to 41. The sphere's plasmon needs ε₁ near −3.5 and a small ε₂.", "From 2.66 eV to 2.95 eV, ε₁ is negative for one polarisation and positive for another, and that is the widest of several such stretches. But to count as hyperbolic it has to be larger in size than ε₂ in both, and no such range is 0.05 eV wide. Within that stretch it comes nearest at 2.86 eV, where ε is 0.44 + 11i along a, 1.2 + 9.2i along b and −1.4 + 10i along c."]}, "run_times": {"this_property": ["r²SCAN single point with independent-particle optics (6 atoms, 640 k-points, 160-point k-mesh for the optics, 124 bands, k·p interpolation between the k-points): 51 s on 4 vCPUs (AMD EPYC)."]}}